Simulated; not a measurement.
{"formula": "Y4Mn7Ge6", "space_group": "Im-3m", "property": "electric field gradients and quadrupole couplings", "method": {"name": "r²SCAN", "program": "dft", "known_error": "In our tests on 74 crystals, none a known magnet or with a U, 83 quadrupole couplings lay typically 10% from the measured ones, but small ones can be far off, and in four salts with nearly degenerate d orbitals Fe's Mössbauer splittings were mostly 1.6 to 3 times too large."}, "notes": ["The gradients are for atoms at rest. Vzz is the tensor's principal value of largest size. A coupling is the size of eQVzz/h, for the isotope's tabulated quadrupole moment Q (Stone, IAEA, INDC(NDS)-0833, 2021). A site's number counts its element's sites in the structure's order.", "The gradients are those of the magnetic state, whose order, uneven filling of the orbitals or slight distortion can give a site a gradient or an asymmetry that the structure's symmetry forbids. Where it makes a site's atoms differ, the largest is given. An NQR line leaves out the hyperfine field of that order, which would split it.", "The remaining notes are on the crystal's structure and ground state.", "r²SCAN can give a metal moments that are too large, or that the real one lacks, and can choose the wrong order.", "r²SCAN's large moments on Mn made several metals' volumes over 5% too large in our tests."], "caution": "Some of these results are doubtful; see the notes after them.", "structure": {"cell": {"a": 8.529}, "sites": [["Y", "8c", 0.25, 0.25, 0.25], ["Mn", "2a", 0, 0, 0], ["Mn", "12d", 0.25, 0, 0.5], ["Ge", "12e", 0.3129, 0, 0]], "relaxed_in": "r²SCAN", "starting_structure": "a guess, made by putting other elements into a known structure and scaling its cell"}, "values": {"sites": {"Y": {"Vzz_1e21_V_per_m2": 4.76, "asymmetry": 0.0}, "Mn1": {"Vzz_1e21_V_per_m2": 0.0}, "Mn2": {"Vzz_1e21_V_per_m2": -0.53, "asymmetry": 0.77, "Vzz_axis": "along ⟨100⟩", "isotope": "55Mn", "quadrupole_coupling_size_MHz": 4.21, "highest_NQR_line_MHz": 1.16}, "Ge": {"Vzz_1e21_V_per_m2": 2.93, "asymmetry": 0.35, "isotope": "73Ge", "quadrupole_coupling_size_MHz": 13.9, "highest_NQR_line_MHz": 2.29}}}, "ground_state": {"method": "r²SCAN", "program": "dft", "energy_above_hull_meV_per_atom": 118, "magnetic_order": "antiferromagnetic"}, "notes_on_the_results": {"notes": ["By Löwdin's projections, Mn2's d orbitals hold 5.54 electrons, and dxy + dx²−y² − (dxz + dyz)/2 − dz² is −0.02, with z along the axis of Vzz. These counts move charge from anions to cations, so they compare only between sites with like neighbours, and to about 0.03 electron. A positive imbalance makes Vzz more positive, but uneven p orbitals, which aren't counted, often outweigh it.", "At Y and Ge, a coarser mesh of k-points may change the gradient by up to a quarter, or by 0.04 × 10²¹ V/m² where it is small."]}, "run_times": {"this_property": ["r²SCAN single point with electric field gradients, 2 runs (34 atoms, spin-polarised): 38 s (5×5×5 k-mesh) and 78 s (250 k-points) on 16 vCPUs (Intel Xeon).", "r²SCAN single point (34 atoms, 256 k-points, spin-polarised): 1.8 min on 16 vCPUs (Intel Xeon).", "Together these used 60 vCPU-minutes."]}}